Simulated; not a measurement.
{"formula": "BaAg2MgV2O8", "space_group": "P-3", "property": "point defect", "of": {"defect": "La on Ba's site"}, "method": {"name": "r²SCAN supercell at one k-point, searched from several starting structures in PBEsol, relaxed in VASP, given its energies by single points in our DFT code, corrected for its size, and set against HSE06's band edges", "program": "VASP 6.6.1 for the supercells' structures, with our DFT code for their energies, our DFT code for the band edges and the permittivity, and pydefect 0.10.1 for the correction", "known_error": "Twenty donors' levels were 0.15 eV from measured ones on average, but the seven deeper than 0.1 eV were 0.4 off and the worst 1.4; formation energies were 0.5 eV off for Schottky and Frenkel pairs, nearly all in halides, and a like calculation of neutral oxygen vacancies was 0.8 eV off. All those tests but the oxygen vacancies' had VASP's energies for the supercells, and not our DFT code's. The cells weren't relaxed again in our DFT code, which would usually change the energies only slightly. A capture's relaxation and emission peak are more sensitive to that."}, "notes": ["Charges from +1 to −3 were calculated, in a supercell of 84 atoms whose images lie 9.5 Å apart. There, at one mean-value k-point, away from Γ, VASP relaxed 22 defect structures with PBEsol, and then, with r²SCAN, the best at each charge that the defect held. A relaxation stops, often at its first step in the second functional, once it is predicted to gain under 4 meV more in the first or 8 meV in the second, and that gain is counted. One that runs out of steps may have up to 50 meV left. The size correction (after Kumagai and Oba) uses a static permittivity of 10.4 to 16.7 by axis.", "Where La has a partly filled d or f shell, its levels are less sure, since r²SCAN misplaces such a shell.", "Each charge's spin was chosen at a k-point that splits degenerate levels, and in PBEsol unless another came close there, so a higher one may be the true one. Only the nearest neighbours are listed, so longer bonds may be left out. In such a compound of V, HSE06's gap may be too wide as well as too narrow, and the levels' depths err with it. The edges' error also passes into the formation energies of charged states, and of those with a shallow or localised carrier.", "The remaining notes are on the crystal's structure and ground state.", "r²SCAN puts Cu's and Ag's filled d levels too high, so such a compound's gap is typically 0.8 to 1.5 eV too narrow, and can close."], "caution": "Some of these results are doubtful; see the notes after them.", "structure": {"cell": {"a": 5.509, "c": 7.215}, "sites": [["Ag", "2d", "1/3", "2/3", 0.3175], ["Ba", "1a", 0, 0, 0], ["Mg", "1b", 0, 0, 0.5], ["V", "2d", "1/3", "2/3", 0.7489], ["O", "2d", "1/3", "2/3", 0.9815], ["O", "6g", 0.0897, 0.3331, 0.6757]], "relaxed_in": "r²SCAN", "starting_structure": "a calculated one from the Materials Cloud three-dimensional crystals database, as copied in the data set Massive Atomic Diversity"}, "values": {"host_band_gap_eV": 4.42, "stable_charges": [1, 0], "further_charges_may_be_stable": true, "transition_levels": [{"charges": "+1/0", "above_valence_band_eV": 3.59, "below_conduction_band_eV": 0.83}], "formation_energy_with_fermi_level_at_valence_band_top_eV": {"+1": -0.83, "0": 2.76}, "formation_energy_with_fermi_level_in_mid_gap_eV": 1.38, "growth_for_these_energies": {"chemical_potentials_from_elements_at_0_K_eV": {"La": -9.56, "Ba": -7.05}, "in_equilibrium_with": ["elemental Ag", "solid Ba₂V₂O₇ from the Materials Project", "solid LaVO₄ from the Materials Project", "solid Mg₂V₂O₇ from the Materials Project"]}, "unpaired_electrons": {"+1": 0, "0": 1}, "capture_of_a_carrier": {"charge_before": 0, "captures": "hole", "zero_phonon_line_eV": 3.59, "relaxation_energy_eV": null, "mean_phonon_energy_meV": null, "huang_rhys_factor": null, "classical_barrier_to_nonradiative_capture_eV": null, "emission_peak_if_radiative_eV": null, "emission_width_at_300_K_eV": null}}, "ground_state": {"method": "r²SCAN", "program": "our DFT code", "energy_above_hull_meV_per_atom": 0, "magnetic_order": "none"}, "notes_on_the_results": {"notes": ["Aligned by the mean electrostatic potential, HSE06's valence-band top lies 0.80 eV below r²SCAN's, and its conduction-band bottom 0.43 eV above r²SCAN's, whose gap is 3.20 eV with the supercell's settings. Unless it is said below, a deep level stays put while those edges move, so its depth changes by that edge's shift.", "The formation energies and levels are from single points in our DFT code with r²SCAN, at the same k-point, on the structures that VASP relaxed: the perfect cell's and the defect's at charges of +1, 0 and −1. The elements' energies are our DFT code's too, as the chemical potentials are. The structures, the spins, the orbitals that decide which states count and the relaxation that follows a capture are VASP's. So are r²SCAN's own gap and band edges above, and the energy by which the perfect crystal traps a carrier, which therefore compares only roughly with the energies here. Any other structure's energy is VASP's, plus the two codes' difference at the nearest of those charges.", "At a charge of +1, it has 9 O at 2.57 to 3.02 Å, where Ba had 12 O at 2.86 to 3.18 Å (of which 3 O are now 3.69 to 3.89 Å away), and lies 0.4 Å off the site. At a charge of 0, with one unpaired electron and 91% of the atoms' spin on one V, it has 8 O at 2.42 to 2.80 Å, where Ba had 12 O at 2.86 to 3.18 Å (of which 4 O are now 3.27 to 3.96 Å away), and lies 0.5 Å off the site. At a charge of −1, with two unpaired electrons and 89% of the atoms' spin on two V, it has 8 O at 2.42 to 2.84 Å, where Ba had 12 O at 2.86 to 3.18 Å (of which 4 O are now 3.43 to 4.02 Å away), and lies 0.6 Å off the site.", "By these energies the crystal can't form from O₂ at 1000 K and 1 bar (−1.10 eV for O), so the growth that needs the least of that gas is taken, whether or not it is the best.", "At a charge of 0 the defect can capture a hole from the valence-band top, which frees 3.59 eV. The energy that the atoms then give to phonons is too sensitive to the small forces that were left on the initial structure, so it isn't given, and nor is what follows from it. Any error in HSE06's gap passes into these energies. The hole is taken from its band's edge, though by this method it first traps itself in this crystal, by 0.67 eV, which would lower the zero-phonon line by as much.", "At a charge of −1, but for the move of the conduction-band bottom to HSE06's, electrons are bound hardly more deeply than in the perfect crystal, if at all, and may lie on the host. So that charge isn't counted. Whether a charge more negative than 0 is stable isn't known, since that turns on an energy that this method can't give.", "These numbers aren't settled, and are only for information. With the Fermi level at the valence-band top, the formation energy came out at 6.56 eV at a charge of −1. Counted from the valence-band top, the runs put the level (0/−1) at 3.80 eV.", "With the Fermi level less than 0.83 eV above the valence-band top its energy is below zero, so it would form until it had pushed the Fermi level back."]}, "run_times": {"this_property": ["Our DFT code, r²SCAN single point (14 atoms, 4×4×4 k-mesh): 8 s on 4 vCPUs (AMD EPYC).", "Our DFT code, HSE06 single point with band energies (14 atoms, 24 k-points, bands at 2 k-points): 29 s on 16 vCPUs (AMD EPYC).", "Our DFT code, r²SCAN single point with band energies (14 atoms, 108 k-points, bands at 4 k-points): 10 s on 4 vCPUs (AMD EPYC).", "Our DFT code, r²SCAN DFPT Γ-point phonons, permittivity and Born charges with their ground state (14 atoms, 4×4×4 k-mesh, further k-points of its own for the field's response): 22 s on 16 vCPUs (AMD EPYC).", "Our DFT code, r²SCAN DFPT Γ-point phonons with their ground state (14 atoms, 192 k-points): 46 s on 16 vCPUs (AMD EPYC).", "pydefect, finite-size charge corrections, 24 runs: 2 to 3 s each on 4 vCPUs (AMD EPYC), summing to 55 s.", "Our DFT code, r²SCAN single point, 4 runs (84 atoms, 1 k-point): from 61 s (spin-polarised) to 98 s (charged cell) on 4 vCPUs (Intel Xeon), summing to 4.9 min.", "Its runs, timed or not, include those on the perfect crystal, and any on an element, but not those behind its hull of competing phases."]}}